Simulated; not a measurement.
{"formula": "CoAs3", "space_group": "Im-3", "property": "the gap and the moments in a hybrid functional", "method": {"name": "a hybrid functional, starting from the crystal as relaxed in r²SCAN", "program": "dft", "settings": {"hybrid": "r2SCAN0"}, "run_in": "r²SCAN0", "as_run": ["The DFT code calculated the crystal as relaxed in r²SCAN, with no atom moved, in r²SCAN0, which has 25% exact exchange at every range, with the rest of exchange and correlation from r²SCAN."], "in_general": "Bands and any moments are made self-consistent in the hybrid from the ground state's magnetic order, with atoms held and without spin–orbit coupling. The less a crystal screens, the more exact exchange it needs. In our tests against 125 nonmagnetic solids' measured gaps, HSE06 was mostly nearer where PBE0 gave under 5 eV, which averaged 0.5 too wide. PBE0 was nearer above. Beyond 6.5 eV both fell short. The DFT code gives the levels and the moments, and our own scripts find the band edges among them.", "caveats": ["If this gap lies between the filled and the empty d levels of Co, a hybrid may overstate it, since in pyrite HSE06 sets such levels over 1 eV farther apart than GW does (Zhang and Jiang, 2021, Front. Chem. 9, 747972)."]}, "notes": ["The DFT code calculated the crystal as relaxed in r²SCAN, with no atom moved, in r²SCAN0, which has 25% exact exchange at every range, with the rest of exchange and correlation from r²SCAN."], "values": {"band_gap_by_r²SCAN0_in_eV": 1.27}, "structure": {"cell": {"a": 8.201}, "sites": [["Co", "8c", 0.25, 0.25, 0.25], ["As", "24g", 0, 0.1507, 0.3418]], "relaxed_in": "r²SCAN", "starting_structure": "a measured one from the Crystallography Open Database"}, "notes_on_the_results": {"notes": ["Band gap (r²SCAN0): 1.27 eV, indirect, from Γ to P. The least direct gap is 1.48 eV, at Γ. If this gap lies between the filled and the empty d levels of Co, a hybrid may overstate it, since in pyrite HSE06 sets such levels over 1 eV farther apart than GW does (Zhang and Jiang, 2021, Front. Chem. 9, 747972). r²SCAN's own gap is 0.18 eV, and direct."]}, "run_times": {"this_calculation": ["r²SCAN0 single point (16 atoms, 4×4×4 k-mesh): 40 s on 16 vCPUs (AMD EPYC).", "r²SCAN0 single point with band energies, 2 runs (16 atoms, 4×4×4 k-mesh): 51 s (bands at 1 k-point) and 63 s (bands at 2 k-points) on 16 vCPUs (AMD EPYC).", "Together these used 41 vCPU-minutes."]}}